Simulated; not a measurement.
{"formula": "RbYCdCl6", "space_group": "P-31c", "property": "electric field gradients and quadrupole couplings", "method": {"name": "r²SCAN+rVV10", "program": "dft", "known_error": "In our tests on 74 crystals, 83 quadrupole couplings of various elements lay typically 10% from the measured ones, and within 25% four times in five, though small ones can be far off."}, "notes": ["The gradients are for atoms at rest. Vzz is the tensor's principal value of largest size. A coupling is the size of eQVzz/h, for the isotope's tabulated quadrupole moment Q (Stone, IAEA, INDC(NDS)-0833, 2021).", "The remaining notes are on the crystal's structure and ground state.", "The gap of a halide in r²SCAN+rVV10 is typically 25 to 35% too narrow, by our tests."], "values": {"sites": {"Rb": {"Vzz_1e21_V_per_m2": -1.0, "asymmetry": 0.0, "isotope": "87Rb", "quadrupole_coupling_size_MHz": 3.23, "highest_NQR_line_MHz": 1.61}, "Y": {"Vzz_1e21_V_per_m2": 0.008, "asymmetry": 0.0}, "Cd": {"Vzz_1e21_V_per_m2": -0.24, "asymmetry": 0.0}, "Cl": {"Vzz_1e21_V_per_m2": -5.09, "asymmetry": 0.79, "Vzz_axis": "at 90° to its shortest bond (to Cd)", "isotope": "35Cl", "quadrupole_coupling_size_MHz": 10.1, "highest_NQR_line_MHz": 5.53}}}, "structure": {"cell": {"a": 6.864, "c": 13.908}, "sites": [["Rb", "2b", 0, 0, 0], ["Y", "2c", "1/3", "2/3", 0.25], ["Cd", "2d", "2/3", "1/3", 0.25], ["Cl", "12i", -0.001, 0.375, 0.1408]], "relaxed_in": "r²SCAN+rVV10", "starting_structure": "a calculated one from the Alexandria database"}, "ground_state": {"method": "r²SCAN+rVV10", "program": "dft", "energy_above_hull_meV_per_atom": 32, "magnetic_order": "none"}, "notes_on_the_results": {"notes": ["By Löwdin's projections, Cl's p orbital along the axis of Vzz holds 1.92 electrons, and the two across it 1.84 each on average. These counts move charge from anions to cations, so they compare only between sites with like neighbours, and to about 0.03 electron. In our tests an imbalance of under 0.2 electron followed the gradient poorly."]}, "run_times": {"this_property": ["r²SCAN+rVV10 single point with electric field gradients (18 atoms, 75 k-points): 10 s on 16 vCPUs (Intel Xeon).", "r²SCAN+rVV10 single point (18 atoms, 75 k-points): 13 s on 16 vCPUs (Intel Xeon).", "Together these used 6.1 vCPU-minutes."]}}